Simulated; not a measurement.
{"formula": "BaSrMg2", "space_group": "Cm", "property": "relaxed structure and formation energy", "method": {"name": "r²SCAN", "program": "dft", "known_error": "On alloys and other crystals with few anions or none in our tests, it missed measured formation enthalpies by 0.05 eV per atom and volumes by 1.5% on average. Its competing phases and elements may have used any of our builds. Put on one zero, their energies agreed within 0.13 meV per atom in nine of ten, but about one magnetic run in fifty ended in another state."}, "notes": ["The hull is built from a list of measured and predicted phases of these elements, in the same method. Most of those were relaxed by a learned potential and then loosely by DFT, which in a few left the potential's cell as it was.", "The states at the Fermi level are averaged over about 0.1 eV.", "A label such as Mg1 counts that element's sites, in the structure's order.", "The formation energy is relative to bcc Ba, fcc Sr (ferromagnetic in r²SCAN, unlike the real metal; the moments lower that metal by about 8 meV per Sr atom) and hcp Mg."], "caution": "Some of these results are doubtful; see the notes after them.", "structure": {"cell": {"a": 13.621, "b": 4.024, "c": 6.215, "beta": 113.56}, "sites": [["Ba", "2a", 0, 0, 0], ["Sr", "2a", 0.1988, 0, 0.6722], ["Mg", "2a", 0.4433, 0, 0.4524], ["Mg", "2a", 0.7595, 0, 0.2281]], "relaxed_in": "r²SCAN", "before_relaxation": {"source": "a calculated one from the Alexandria database", "space_group": "Cm", "cell": {"a": 13.335, "b": 4.138, "c": 6.166, "beta": 113.42}, "sites": [["Ba", "2a", 0, 0, 0], ["Sr", "2a", 0.2036, 0, 0.6724], ["Mg", "2a", 0.4467, 0, 0.4551], ["Mg", "2a", 0.7605, 0, 0.2258]]}}, "values": {"formation_energy_eV_per_atom": -0.015, "energy_above_hull_meV_per_atom": 72, "cohesive_energy_eV_per_atom": 1.83, "band_gap_eV": 0.0, "states_at_fermi_level_per_eV_per_atom": 0.79, "unenhanced_sommerfeld_coefficient_mJ_per_K2_per_mol_of_atoms": 1.86, "density_g_per_cm3": 2.91, "volume_Å3_per_atom": 39.03, "magnetic_order": "none", "dimensions_of_bonding": 3, "is_polar": true, "nearest_neighbours_Å": {"Mg–Mg": 3.08, "Ba–Mg": 3.76, "Sr–Mg": 3.77}, "neighbours": {"Ba": "7 Mg at 3.76 to 4.06 Å, 4 Sr (1 at 3.97, 1 at 3.99 and 2 at 4.28 Å) and 2 Ba at 4.02 Å", "Sr": "7 Mg (4 at 3.77, 2 at 3.79 and 1 at 4.07 Å), 4 Ba (1 at 3.97, 1 at 3.99 and 2 at 4.28 Å) and 2 Sr at 4.02 Å", "Mg1": "2 Mg at 3.08 Å (82° apart), 4 Ba (2 at 3.76 and 2 at 3.78 Å) and 3 Sr (2 at 3.77 and 1 at 4.07 Å) [2 more Mg at 4.02 Å]", "Mg2": "2 Mg at 3.08 Å (82° apart), 4 Sr (2 at 3.77 and 2 at 3.79 Å) and 3 Ba (2 at 3.81 and 1 at 4.06 Å) [2 more Mg at 4.02 Å]"}, "lowest_mixture_of_other_formulas": [{"formula": "SrMg2", "space_group": "P6_3/mmc", "share_of_atoms": 0.65, "formation_energy_eV_per_atom": -0.111, "structure_is_from": "the Materials Project"}, {"formula": "Ba13Sr2", "space_group": "P-1", "share_of_atoms": 0.25, "formation_energy_eV_per_atom": -0.022, "structure_is_from": "Alexandria"}, {"formula": "BaMg2", "space_group": "P6_3/mmc", "share_of_atoms": 0.1, "formation_energy_eV_per_atom": -0.097, "structure_is_from": "the Materials Project"}], "energy_above_that_mixture_meV_per_atom": 72}, "notes_on_the_results": {"notes": ["DFT reaches this structure both by itself and after a learned potential has taken the relaxation's first steps. No distortion of lower symmetry was looked for, except any that an order of spins or orbitals brings, so the crystal may be unstable against one.", "Another structure of this formula, one from Alexandria in space group Fm-3m, lies 34 meV per atom below the crystal. That structure has a formation energy of −0.049 eV per atom and 39.8 Å³ per atom, and is listed with 4 atoms in its primitive cell. On its own mesh of k-points, that structure's gap is zero in r²SCAN.", "No lower state came from starting with parallel or opposed spins."]}, "run_times": {"relaxation_and_ground_state": ["The learned potential PET-MAD, first guess at the structure, which DFT may not use (4 atoms): 15 s on 4 vCPUs (AMD EPYC).", "r²SCAN single point, 8 runs: from 10 s (4 atoms, 240 k-points, light settings) to 39 s (4 atoms, 192 k-points, light settings) on 4 vCPUs (Intel Xeon), summing to 3.6 min.", "r²SCAN single point, 3 runs (8 atoms, spin-polarised, light settings): from 9 s (96 k-points) to 21 s (120 k-points) on 16 vCPUs (Intel Xeon), summing to 46 s.", "r²SCAN relaxation, 5 runs (4 atoms): from 7 s (243 k-points, 2 steps) to 83 s (1,536 k-points, 8 steps) on 16 vCPUs (Intel Xeon), summing to 2.6 min.", "r²SCAN relaxation (4 atoms, 120 k-points, 3 steps): 66 s on 4 vCPUs (Intel Xeon).", "r²SCAN single point with band energies (4 atoms, 320 k-points, bands at 414 k-points): 14 s on 16 vCPUs (Intel Xeon).", "Together these used 78 vCPU-minutes."]}}